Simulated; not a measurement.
{"formula": "AcAgOS", "space_group": "P4/nmm", "property": "refractive index and optical absorption", "method": {"name": "r²SCAN by independent particles, moved to HSE06's gap, without excitons, local fields, phonons or spin–orbit coupling", "program": "dft", "known_error": "In our tests on 54 crystals with direct gaps over 1.2 eV, it missed the refractive index measured below the gap by 3% on average, while Abbe numbers were about a quarter too high, and absorption near the edge was often only half the measured."}, "notes": ["The onsets share the error of HSE06's gap. In our tests on 80 compounds of Cu or Ag, HSE06 missed the measured gap by 0.35 eV on average, and was usually too narrow.", "The remaining notes are on the crystal's structure and ground state.", "r²SCAN puts Cu's and Ag's filled d levels too high, so such a compound's gap is typically 0.6 to 1.1 eV too narrow, and can close."], "caution": "Some of these results are doubtful; see the notes after them.", "structure": {"origin_choice": 2, "cell": {"a": 4.176, "c": 9.219}, "sites": [["Ag", "2a", 0.75, 0.25, 0], ["Ac", "2c", 0.25, 0.25, 0.3587], ["O", "2b", 0.75, 0.25, 0.5], ["S", "2c", 0.25, 0.25, 0.8171]], "relaxed_in": "r²SCAN", "starting_structure": "a calculated one from the Alexandria database"}, "values": {"refractive_index_at_long_wavelengths": 2.4, "electronic_permittivity": 5.77, "refractive_index_at_589_nm": 2.58, "refractive_index_at_589_nm_by_polarisation": {"across c": 2.6, "along c": 2.53}, "birefringence_at_long_wavelengths": 0.012, "birefringence_at_589_nm": 0.066, "abbe_number": null, "onset_of_direct_absorption_at_1_per_μm_eV": 2.23, "onset_above_band_gap_eV": 0.04, "onset_of_direct_absorption_at_10_per_μm_eV": 3.78, "direct_absorption_at_589_nm_per_μm": 0, "efficiency_of_an_ideal_solar_cell_0.5_μm_thick_by_direct_absorption_percent": 16.8}, "ground_state": {"method": "r²SCAN", "program": "dft", "energy_above_hull_meV_per_atom": 0, "magnetic_order": "none"}, "notes_on_the_results": {"notes": ["Every transition is moved up by 0.58 eV, which makes the least direct gap 2.19 eV, as in HSE06. That is also its band gap.", "The transition across r²SCAN's least direct gap, at Γ, is allowed: its Kane energy 2|p|²/m is 2.40 eV, as a mean over polarisations (3.6 across c and 0.00 along c). That is summed over the 2 transitions within about 0.03 eV of the lowest.", "Some polarisation reaches 1 per μm at 2.21 eV, and at 2.76 eV all of them do, a spread of 0.55 eV. By axis, it is first reached at 2.21 eV across c and 2.76 eV along c.", "Up to 9 eV, the mean ε₂, smoothed by 0.1 eV, has peaks of 7.7 at 5.7 eV and 8.5 at 7.8 eV.", "The mean index rises by 0.1175 from 656 to 486 nm, for an Abbe number of 13.4, which doesn't count, since the crystal absorbs at or near those wavelengths.", "Sunlight (AM1.5G) offers 10.8 mA/cm² above the band gap of 2.19 eV, of which a film 500 nm thick on a mirror, with no reflection at its front, absorbs 9.7. With only the radiative loss of a perfect absorber with that gap, a film's efficiency would be 16.8%.", "Spin–orbit coupling, which is left out, narrows the least direct gap by 0.07 eV, and may move the onsets by as much."]}, "run_times": {"this_property": ["HSE06 single point (8 atoms, 64 k-points): 14 s on 16 vCPUs (Intel Xeon).", "r²SCAN single point with independent-particle optics, 2 runs (8 atoms, 100 k-points): 6 s (1 k-point for the optics, 38 empty bands) and 69 s (56 empty bands, k·p interpolation between the k-points) on 4 vCPUs (AMD EPYC).", "Together these used 8.7 vCPU-minutes."]}}